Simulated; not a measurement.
{"formula": "Ra2SrSe3", "space_group": "P-3m1", "property": "spin–orbit splittings at the band edges", "method": {"name": "r²SCAN with spin–orbit coupling", "program": "dft", "known_error": "In our tests on 11 semiconductors with no atom heavier than tellurium, r²SCAN's split-off energies were typically 5% under the measured ones (in Carrier and Wei, arXiv:cond-mat/0403409), while its gaps are usually too narrow, and its spin splittings have had only one test against measurement (Sakano et al., arXiv:1205.3005)."}, "notes": ["The bands, and so the gap, were made self-consistent with spin–orbit coupling, with no atom moved.", "The crystal has an inversion, which with time reversal keeps every level twofold, so no band's spins are split.", "The remaining notes are on the crystal's structure and ground state.", "Nearly all the compounds of Ra from which the hull is built are copies of like elements' compounds, so a missing competing phase is likelier than usual.", "The gap in r²SCAN+rVV10 is typically 20 to 30% too narrow, by our tests.", "With spin–orbit coupling a gap in r²SCAN+rVV10 is usually too narrow, so it needn't be nearer the real one than the gap without."], "structure": {"cell": {"a": 4.67, "c": 11.512}, "sites": [["Ra", "2d", "1/3", "2/3", 0.3243], ["Sr", "1a", 0, 0, 0], ["Se", "1b", 0, 0, 0.5], ["Se", "2d", "1/3", "2/3", 0.8514]], "relaxed_in": "r²SCAN+rVV10", "starting_structure": "a guess, made by putting other elements into another crystal's structure, with its cell estimated from like compounds, by learned potentials and a fit to DFT's volumes"}, "values": {"r²SCAN_gap_without_the_coupling_eV": 2.52, "r²SCAN_gap_with_the_coupling_eV": 2.39, "valence_top_at": "Γ", "conduction_bottom_at": "M", "valence_split_off_energy_eV": 0.47, "valence_spin_splitting_meV": 0, "valence_spin_splitting_coefficient_α_eV_Å": 0, "conduction_spin_splitting_meV": 0, "conduction_spin_splitting_coefficient_α_eV_Å": 0}, "ground_state": {"method": "r²SCAN+rVV10", "program": "dft", "energy_above_hull_meV_per_atom": 22, "magnetic_order": "none"}, "notes_on_the_results": {"notes": ["Without the coupling, the valence edge at Γ has three levels within 41 meV. With it, the second pair of levels there lies 37 meV lower than the first, and the third 491 meV lower. That fits one threefold level which the crystal field has split, with a split-off energy of 471 meV, though the levels' orbitals weren't examined.", "Without the coupling, the conduction edge isn't a threefold level that lies clear of the other bands, so it gets no split-off energy."]}, "run_times": {"this_property": ["r²SCAN single point, 2 runs (6 atoms): 9 s (50 k-points) and 15 s (243 k-points) on 4 vCPUs (Intel Xeon).", "r²SCAN single point with band energies, 2 runs (6 atoms, 50 k-points): 13 s (bands at 20 k-points) and 17 s (bands at 52 k-points) on 4 vCPUs (Intel Xeon).", "r²SCAN+SOC single point with band energies (6 atoms, 50 k-points, with a search for the band edges over many further k-points): 2.2 min on 16 vCPUs (Intel Xeon).", "Together these used 39 vCPU-minutes."]}}